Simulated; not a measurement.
{"formula": "K6TiF12", "space_group": "R-3", "property": "magnetic ground state among collinear orders", "method": {"name": "r²SCAN", "program": "dft", "known_error": "On oxides and halides that come out as metals without a U in our tests, it told rightly whether a magnet has a net moment or is an antiferromagnet in 25 of 44, and gave moments to 32 of 38 that have no magnetic order. Its competing phases and elements may have used any of our builds. Put on one zero, their energies agreed within 0.13 meV per atom in nine of ten, but about one magnetic run in fifty ended in another state."}, "notes": ["The moments are spins alone, and a site's is that within a sphere whose radius is about 0.4 of its atom's shortest bond.", "A label such as F2 counts that element's sites, in the structure's order.", "r²SCAN can give a metal moments that are too large, or that the real one lacks, and can choose the wrong order."], "caution": "Some of these results are doubtful; see the notes after them.", "structure": {"cell": {"a": 10.896, "c": 10.353}, "sites": [["K", "18f", 0.069, 0.4771, 0.3199], ["Ti", "3a", 0, 0, 0], ["F", "18f", 0.0438, 0.1596, 0.8982], ["F", "18f", 0.0731, 0.2536, 0.3991]], "relaxed_in": "r²SCAN", "starting_structure": "a calculated one from the Alexandria database"}, "values": {"magnetic_order": "ferromagnetic", "kind_of_order_is_decided_in_this_method": false, "net_moment_μB_per_formula_unit": 2.0, "magnetisation_T": 0.066, "site_moments_μB": {"F2": 0.34}, "spin_polarisation_at_fermi_level_percent": -100, "whole_band_gap_of_the_insulating_spin_eV": 4.97, "list_of_orders": [{"order": "parallel spins", "energy_meV_per_magnetic_atom": 0}, {"order": "spins opposed in 1/3 of the F2–F2 pairs at 3.23 Å and half at 4.26 Å", "energy_meV_per_magnetic_atom": 2.7}, {"order": "spins opposed in 2/3 of the F2–F2 pairs at 3.23 Å and 2/3 at 4.26 Å", "energy_meV_per_magnetic_atom": 4.9}, {"order": "spins opposed in all of the F2–F2 pairs at 3.23 Å and half at 4.26 Å", "energy_meV_per_magnetic_atom": 6.1}]}, "ground_state": {"method": "r²SCAN", "program": "dft", "energy_above_hull_meV_per_atom": 62}, "notes_on_the_results": {"notes": ["By their coarse meshes of k-points, the list's energies can be several meV off.", "The polarisation is averaged over about 0.1 eV, and is negative since it favours the minority spin.", "The magnetic order is undecided, since the lowest states are too close to rank with confidence. One of them has opposed spins and no net moment, and the values are for another.", "This is the lowest state found from 12 collinear starts. The list's distances and energies, per magnetic atom, are from rougher runs with fewer k-points, on the structure relaxed from parallel spins. With the full k-points, and relaxed only where that promised a gain, the best other state lies 2.7 meV per magnetic atom higher. The list leaves out further states, from +36 up. The atoms that count as magnetic here are half of the F.", "The ground state's Fermi level lies less than 0.1 eV above a gap of about 1.1 eV, with 1 electron between them for every 19 atoms, and less than 0.1 eV below a gap of about 3.4 eV, with 2 holes between them for every 19 atoms. It is a half-metal, with its gap in the majority spin. The crystal's carriers and moments are those of holes in its anions' p bands. A functional without exact exchange spreads such holes too far, and so can a hybrid on the same symmetric structure. A real crystal would probably trap them, on single anions or in bonds between two, and not be a magnetic metal."]}}